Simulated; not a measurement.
{"formula": "HfTiZn3", "space_group": "Cmcm", "property": "magnetic ordering temperature, exchange couplings and magnons", "method": {"name": "r²SCAN linear response, with a classical Monte Carlo", "program": "The DFT code and UppASD 6.0.2"}, "notes": ["The spins are turned slightly, with all the electrons free to relax, and the energy is mapped on E = −Σ J e·e over pairs of unit vectors, so a positive J favours parallel spins.", "The model leaves out anisotropy, which can hold a collinear order against a small gain.", "The Curie–Weiss temperature is much rougher than an ordering temperature, and can have the wrong sign where couplings compete.", "A coupling's neighbours are the number of such pairs that an atom of its first site has, on average.", "The values leave out spin–orbit coupling.", "The remaining notes are on the crystal's structure and ground state.", "r²SCAN can give a metal moments that are too large, or that the real one lacks, and can choose the wrong order."], "caution": "Some of these results are doubtful; see the notes after them.", "values": {"curie_temperature_K": null, "mean_field_temperature_K": null, "curie_weiss_temperature_K": 32, "model_keeps_the_order": false, "magnon_bandwidth_meV": null, "mean_spins_with_what_they_induce_μB": {"Ti": 0.66}, "chief_couplings": [{"pair": "Ti–Ti", "distance_Å": 3.06, "neighbours": 4, "J_meV": -4.42}, {"pair": "Ti–Ti", "distance_Å": 3.06, "neighbours": 2, "J_meV": -0.38}, {"pair": "Ti–Ti", "distance_Å": 4.19, "neighbours": 2, "J_meV": 0.23}, {"pair": "Ti–Ti", "distance_Å": 5.19, "neighbours": 4, "J_meV": 4.39}, {"pair": "Ti–Ti", "distance_Å": 5.3, "neighbours": 4, "J_meV": 0.33}, {"pair": "Ti–Ti", "distance_Å": 6.12, "neighbours": 2, "J_meV": 1.21}, {"pair": "Ti–Ti", "distance_Å": 7.42, "neighbours": 4, "J_meV": 0.8}, {"pair": "Ti–Ti", "distance_Å": 9.19, "neighbours": 2, "J_meV": -0.64}, {"pair": "Ti–Ti", "distance_Å": 13.39, "neighbours": 8, "J_meV": 0.16}]}, "structure": {"cell": {"a": 3.062, "b": 25.247, "c": 4.195}, "sites": [["Hf", "4c", 0, 0.0751, 0.25], ["Ti", "4c", 0, 0.7818, 0.25], ["Zn", "4c", 0, 0.3763, 0.25], ["Zn", "4c", 0, 0.4754, 0.25], ["Zn", "4c", 0, 0.6766, 0.25]], "relaxed_in": "r²SCAN", "starting_structure": "a calculated one from the Alexandria database"}, "ground_state": {"method": "r²SCAN", "program": "dft", "energy_above_hull_meV_per_atom": 52, "magnetic_order": "ferromagnetic", "kind_of_order_is_decided_in_this_method": false}, "notes_on_the_results": {"notes": ["In this calculation it is a metal.", "All of one atom's couplings add up to: Ti +8.18 meV. The model fades them out between 12 and 24 Å, and each sum is of the faded ones, though the chief couplings are given whole.", "Cooled in UppASD, the model ends in another collinear order, 17 meV per spin below this order. That gain is 80.8% of the cooled state's energy. In that state the Ti–Ti pairs at 3.06 Å that are parallel in this order have a mean cosine of −0.33, and the Ti–Ti pairs at 5.30 Å that are parallel in this order have a mean cosine of −1.00.", "In a classical Monte Carlo (UppASD) the cooled state orders at 131 K, against 165 K in mean field. Since that state isn't the collinear order that was calculated, neither of its temperatures is given as a value. Couplings from small turns may not hold so far from the calculated order, so they suggest only that turning some spins would lower it. In one direction its order has next to no stiffness, since its layers or chains are hardly coupled or since couplings cancel, and a lone layer or chain of such spins never quite orders. So the Monte Carlo's figure is only an estimate: the temperature at which the order spreads across the finite sample that was simulated, or across one of its layers. Whether and where the real crystal orders would depend on its anisotropy and on quantum fluctuations, which are left out.", "The response is on a k-mesh of 800 points, with a smearing of 0.1 eV.", "A metal's distant couplings converge slowly. In our test on 142 metals of up to 16 atoms, by the force theorem, a k-mesh 1.5 times as fine, with the couplings faded out by 36 Å, changed the mean-field temperature by a median 1%. It changed those stiffnesses and magnon speeds that we would give as values by a median 3%, and one in ten by over 14%, and it reversed the order's stability against small turns in 9 of the metals.", "The remaining notes are on the crystal's structure and ground state.", "The magnetic order is undecided, since the lowest states are too close to rank with confidence."]}, "run_times": {"this_property": ["r²SCAN single point (10 atoms, 120 k-points, spin-polarised, light settings): 19 s on 4 vCPUs (AMD EPYC).", "r²SCAN single point with exchange couplings (10 atoms, 800 k-points, spin-polarised): 34 min on 16 vCPUs (Intel Xeon).", "UppASD, classical Heisenberg Monte Carlo temperature scan with the model's ground state (2 spins and 696 couplings per cell, supercells of some thousands of spins): 13 min on 2 vCPUs (AMD EPYC).", "Together these used 9.6 vCPU-hours."]}}